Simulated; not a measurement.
{"formula": "YSc4Zr", "space_group": "Amm2", "property": "Bader charges", "method": {"name": "r²SCAN, with Bader's analysis of the density", "program": "our DFT code", "known_error": "In our tests on over 100 crystals, our DFT code's and VASP's mean charges of an element differed by 0.01 e in the median, and by about 0.3 e at most, in perchlorates, where our DFT code's match a calculation with all the electrons."}, "notes": ["Sites are numbered by element in the order of the structure's list, and are given only where an element's atoms differ by 0.05 e or more.", "A Bader charge is not an oxidation state: in a salt it's usually smaller, and in an alloy it also counts how the atoms share the space.", "Our own script averages the atoms' charges, and gives any maximum of the density on a bond between two like atoms of a non-metal or metalloid to those atoms.", "Electrons between the atoms, as in an electride, count as an atom's unless the density has a maximum there.", "The remaining notes are on the crystal's structure and ground state.", "r²SCAN can give a metal moments that are too large, or that the real one lacks, and can choose the wrong order."], "structure": {"cell": {"a": 5.285, "b": 3.342, "c": 17.525}, "sites": [["Y", "2a", 0, 0, 0], ["Sc", "2a", 0, 0, 0.3293], ["Sc", "2a", 0, 0, 0.6727], ["Sc", "2b", 0.5, 0, 0.1161], ["Sc", "2b", 0.5, 0, 0.4371], ["Zr", "2b", 0.5, 0, 0.7783]], "relaxed_in": "r²SCAN", "starting_structure": "a calculated one from the Alexandria database"}, "values": {"mean_charges_e": {"Y": -0.1, "Sc": 0.65, "Zr": -2.14}, "charges_of_unlike_sites_e": {"Sc1": 0.92, "Sc2": 0.32, "Sc3": 0.82, "Sc4": 0.56}, "mean_basin_volumes_Å3": {"Y": 30.4, "Sc": 19.5, "Zr": 43.1}, "electrons_outside_the_atoms_per_formula_unit": 0.37}, "ground_state": {"method": "r²SCAN", "program": "our DFT code", "energy_above_hull_meV_per_atom": 46, "magnetic_order": "antiferromagnetic"}, "notes_on_the_results": {"notes": ["The density has maxima away from the nuclei, whose 0.37 electrons per formula unit belong to no atom.", "The basins leave out 2% of the cell, where the density is under 0.001 electrons per bohr³ or belongs to no atom."]}, "run_times": {"this_property": ["Our DFT code, r²SCAN single point with Bader charges (12 atoms, 320 k-points, spin-polarised): 69 s on 16 vCPUs (AMD EPYC)."]}}